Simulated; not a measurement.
{"material": "Pb(001) on Ru-ended RuSi(111) (caesium chloride structure)", "family": "metal films on silicides and a germanide", "design": {"metal": "Pb(001)", "substrate": "RuSi(111):Ru"}, "interface": "Pb(001) on Ru-ended RuSi(111) (caesium chloride structure)", "metal_structure": "fcc", "model": "A clean film on a clean face, at 0 K. It is strained to a common cell with at least six of its atoms to a layer, and never to a smaller one or a multiple of that, even where the two lattices match, so it usually meets the face at many different sites. The work of adhesion is the work to part them, or twice the metal's surface energy if that is less. The contact angle follows from it by the Young–Dupré equation.", "method": "r²SCAN+rVV10 with PAW at 450 eV, in the DFT code. The learned potential PET-MAD searched for the face's reconstruction and the film's placing, and DFT relaxed the lowest that it found, with the ceramic's lower half held and the film's outer layers rigid. There is no dipole correction. Each material's crystal and surface energy, and an insulator's band edges, were calculated once beforehand, and aren't among this design's timed runs.", "check_against_measurements": {"summary": "No measurement of wetting was found for these crystals, so the values are unchecked. On insulating oxides and halides, the same method's changes were 0.73 J/m² off, against 0.84 for predicting none.", "properties": {}}, "warnings": ["This face's ending names its highest atoms, or an ionic crystal's highest cation, which needn't make up its whole outer plane."], "caution": "Some of these results are doubtful; see the notes after them.", "work_of_adhesion_J_per_m2": 0.93, "work_to_part_J_per_m2": 2.11, "work_to_part_before_sides_relax_J_per_m2": 2.8, "work_to_part_by_PET_MAD_J_per_m2": 1.78, "given_back_as_sides_relax_J_per_m2": {"film": 0.63, "ceramic": 0.05}, "contact_angle_degrees": 0, "metal_surface_energy_J_per_m2": 0.47, "ceramic_surface_energy_mean_of_both_faces_J_per_m2": 2.55, "first_layer_above_highest_ceramic_atom_angstrom": 1.77, "first_layer_to_nearest_ceramic_atom": {"Pb–Ru": {"least_angstrom": 2.76, "mean_angstrom": 2.85, "film_atoms": 6, "film_atoms_near_the_least": 5, "near_means_within_angstrom": 0.35}, "Pb–Si": {"least_angstrom": 3.09, "mean_angstrom": 3.38, "film_atoms": 6, "film_atoms_near_the_least": 5, "near_means_within_angstrom": 0.35}}, "in_the_top_angstrom_of_a_cell_of_the_bare_face": "1 Ru and 1 Si", "area_angstrom2": 73.2, "film_principal_strains": [0.0168, -0.0216], "angle_as_laid_between_film_shortest_in_plane_bond_and_face_shortest_repeat_degrees": 0.0, "k_mesh": [4, 3, 1], "crystals": ["RuSi is indexed in Pm-3m, with a = 2.908 Å, as DFT relaxed it. It started from the Materials Project's entry mp-381, which PET-MAD relaxed first."], "structure_relaxed_by_PET_MAD": {"cell_angstrom": [[0.0, 7.123, 0.0], [-10.282, 3.562, 0.0], [0.0, 0.0, 28.317]], "elements": ["Ru", "Ru", "Ru", "Ru", "Ru", "Si", "Si", "Si", "Si", "Si", "Ru", "Ru", "Ru", "Ru", "Ru", "Si", "Si", "Si", "Si", "Si", "Ru", "Ru", "Ru", "Ru", "Ru", "Si", "Si", "Si", "Si", "Si", "Ru", "Ru", "Ru", "Ru", "Ru", "Si", "Si", "Si", "Si", "Si", "Ru", "Ru", "Ru", "Ru", "Ru", "Si", "Si", "Si", "Si", "Si", "Pb", "Pb", "Pb", "Pb", "Pb", "Pb", "Pb", "Pb", "Pb", "Pb", "Pb", "Pb", "Pb", "Pb", "Pb", "Pb", "Pb", "Pb", "Pb", "Pb", "Pb", "Pb", "Pb", "Pb"], "positions_angstrom": [[-2.053, 1.193, 12.982], [-4.13, 4.75, 12.838], [-6.196, 8.287, 12.871], [-8.206, 4.726, 12.853], [0.007, 4.759, 12.836], [-6.181, 3.543, 12.156], [-8.218, 7.112, 12.152], [-0.032, 0.026, 12.221], [-2.058, 3.52, 12.209], [-4.083, 7.148, 12.23], [-4.108, 2.361, 11.229], [-6.169, 5.934, 11.2], [-8.225, 9.493, 11.199], [-0.006, 2.365, 11.224], [-2.06, 5.945, 11.232], [-2.058, 1.176, 10.53], [-4.108, 4.754, 10.459], [-6.169, 8.304, 10.481], [-8.225, 4.743, 10.47], [-0.008, 4.754, 10.458], [-6.159, 3.556, 9.587], [-8.235, 7.117, 9.586], [-0.006, 0.002, 9.591], [-2.059, 3.562, 9.602], [-4.109, 7.126, 9.589], [-4.113, 2.374, 8.771], [-6.169, 5.936, 8.771], [-8.225, 9.498, 8.771], [0.0, 2.374, 8.771], [-2.056, 5.936, 8.771], [-2.056, 1.187, 7.965], [-4.113, 4.749, 7.965], [-6.169, 8.311, 7.965], [-8.225, 4.749, 7.965], [0.0, 4.749, 7.965], [-6.169, 3.562, 7.002], [-8.225, 7.123, 7.002], [-10.282, 10.685, 7.002], [-2.056, 3.562, 7.002], [-4.112, 7.123, 7.002], [-4.112, 2.374, 6.351], [-6.169, 5.936, 6.351], [-8.225, 9.498, 6.351], [-10.281, 5.936, 6.351], [-2.056, 5.936, 6.351], [-2.056, 1.187, 5.5], [-4.112, 4.749, 5.5], [-6.169, 8.31, 5.5], [-8.225, 4.749, 5.5], [-10.282, 8.31, 5.5], [-1.992, 8.266, 16.066], [-2.071, 12.751, 14.49], [-4.355, 9.611, 14.462], [-8.286, 9.521, 14.459], [-6.122, 5.922, 14.45], [-10.002, 13.198, 14.455], [0.219, 6.217, 17.484], [0.316, 10.015, 17.688], [-4.202, 10.002, 17.723], [-6.903, 8.003, 17.085], [-4.019, 13.332, 17.65], [-7.223, 11.607, 17.197], [-2.05, 8.209, 20.34], [-2.05, 11.771, 20.34], [-5.478, 11.771, 20.34], [-8.905, 11.771, 20.34], [-5.478, 8.209, 20.34], [-8.905, 15.332, 20.34], [-0.337, 6.428, 22.817], [-0.337, 9.99, 22.817], [-3.764, 9.99, 22.817], [-7.191, 9.99, 22.817], [-3.764, 13.552, 22.817], [-7.191, 13.552, 22.817]]}, "structure_relaxed_by_DFT": {"cell_angstrom": [[0.0, 7.123, 0.0], [-10.282, 3.562, 0.0], [0.0, 0.0, 28.317]], "elements": ["Ru", "Ru", "Ru", "Ru", "Ru", "Si", "Si", "Si", "Si", "Si", "Ru", "Ru", "Ru", "Ru", "Ru", "Si", "Si", "Si", "Si", "Si", "Ru", "Ru", "Ru", "Ru", "Ru", "Si", "Si", "Si", "Si", "Si", "Ru", "Ru", "Ru", "Ru", "Ru", "Si", "Si", "Si", "Si", "Si", "Ru", "Ru", "Ru", "Ru", "Ru", "Si", "Si", "Si", "Si", "Si", "Pb", "Pb", "Pb", "Pb", "Pb", "Pb", "Pb", "Pb", "Pb", "Pb", "Pb", "Pb", "Pb", "Pb", "Pb", "Pb", "Pb", "Pb", "Pb", "Pb", "Pb", "Pb", "Pb", "Pb"], "positions_angstrom": [[-2.054, 1.189, 12.945], [-4.128, 4.745, 12.814], [-6.203, 8.3, 12.873], [-8.201, 4.745, 12.818], [-0.001, 4.758, 12.809], [-6.18, 3.539, 12.143], [-8.221, 7.123, 12.135], [-0.026, 0.023, 12.198], [-2.061, 3.517, 12.174], [-4.097, 7.142, 12.22], [-4.112, 2.355, 11.205], [-6.168, 5.944, 11.186], [-8.224, 9.496, 11.182], [-0.012, 2.361, 11.194], [-2.063, 5.949, 11.21], [-2.062, 1.176, 10.494], [-4.11, 4.752, 10.439], [-6.168, 8.305, 10.466], [-8.227, 4.746, 10.438], [-0.011, 4.75, 10.436], [-6.159, 3.559, 9.587], [-8.235, 7.119, 9.583], [-0.004, -0.003, 9.586], [-2.063, 3.564, 9.601], [-4.111, 7.125, 9.582], [-4.113, 2.374, 8.771], [-6.169, 5.936, 8.771], [-8.225, 9.498, 8.771], [0.0, 2.374, 8.771], [-2.056, 5.936, 8.771], [-2.056, 1.187, 7.965], [-4.113, 4.749, 7.965], [-6.169, 8.311, 7.965], [-8.225, 4.749, 7.965], [0.0, 4.749, 7.965], [-6.169, 3.562, 7.002], [-8.225, 7.123, 7.002], [-10.282, 10.685, 7.002], [-2.056, 3.562, 7.002], [-4.112, 7.123, 7.002], [-4.112, 2.374, 6.351], [-6.169, 5.936, 6.351], [-8.225, 9.498, 6.351], [-10.281, 5.936, 6.351], [-2.056, 5.936, 6.351], [-2.056, 1.187, 5.5], [-4.112, 4.749, 5.5], [-6.169, 8.31, 5.5], [-8.225, 4.749, 5.5], [-10.282, 8.31, 5.5], [-1.941, 8.233, 16.067], [-2.081, 12.744, 14.493], [-4.299, 9.608, 14.448], [-8.343, 9.568, 14.443], [-6.102, 5.881, 14.445], [-10.028, 13.195, 14.406], [0.411, 6.244, 17.326], [0.427, 10.072, 17.564], [-4.104, 10.044, 17.676], [-6.803, 8.035, 16.87], [-4.053, 13.3, 17.535], [-7.12, 11.63, 17.198], [-2.057, 8.245, 20.211], [-2.057, 11.806, 20.211], [-5.484, 11.806, 20.211], [-8.911, 11.806, 20.211], [-5.484, 8.245, 20.211], [-8.911, 15.368, 20.211], [-0.343, 6.464, 22.688], [-0.343, 10.025, 22.688], [-3.77, 10.025, 22.688], [-7.198, 10.025, 22.688], [-3.77, 13.587, 22.688], [-7.198, 13.587, 22.688]]}, "work_of_adhesion_is_capped": "The calculated work to part is larger than the metal's own work of cohesion, so the work of adhesion is the latter. The work to part is the interface's, and a margin of under about 0.1 J/m² doesn't settle which would break first.", "notes_on_the_results": {"warnings": ["The first layer's atoms have moved sideways against one another by 1.5 Å in rms, so that layer has turned or rearranged under the rest of the film, and the results are for that structure. In PET-MAD this placing takes 1.78 J/m² to part, against a median of 1.66 for all 16.", "Relaxed from where they part, the two sides would give 2.26 J/m². The work to part is less, since a side lies lower when it's relaxed as it was first made."]}, "run_times": ["search of a film's placings with PET-MAD (74 atoms): 55 s on 16 vCPUs (Intel Xeon).", "r²SCAN+rVV10 relaxation of a slab, 5 runs (24 to 74 atoms): 39 to 276 s each on 16 vCPUs (AMD EPYC)."]}